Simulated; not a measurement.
{"fragment": "WOBr4", "formula": "WOBr4", "face": "W(110)", "about": "Part of a network of reactions for the thermal atomic layer deposition of W on itself. The slab was cut from the crystal at rev-vdW-DF2's lattice (a = 3.172 Å), and is 6.7 Å thick, with its lowest 50% of atoms held. In rev-vdW-DF2's tests of this slab with Cl, CO and an adatom, a finer k-mesh than the energies' moved an energy of adsorption by up to 0.04 eV (2.1%), a wider cell (where the site was the same) by 0.010 eV (0.5%), and more held layers by 0.02 eV (0.8%), where the percentages are of those energies' mean size.", "method": "Plane-wave PAW DFT. rev-vdW-DF2 made the structures and vibrations, from starts that learned potentials proposed, and r²SCAN+rVV10, optB88-vdW and RPBE are single points on those structures. optB88-vdW is close kin to rev-vdW-DF2, so their agreement shows little, and RPBE has no dispersion, so it binds large fragments too weakly. A star marks what is adsorbed. Each fragment is alone in its cell on a clean face, where a film that grows is crowded and rough. Energies are electronic, with no zero-point energy unless they say so. The slab is W64, with its lowest 32 atoms held, in a cell of 1.14 nm² by 25 Å, with a dipole correction. Its k-mesh is 3×3 for structures and 3×3 for energies, which are extrapolated from a Gaussian smearing of 0.2 eV. Each energy had a search for lower electronic states. rev-vdW-DF2's also tested for a magnet, and the other methods have spin only where it found one. Free molecules and solids were relaxed in rev-vdW-DF2 too, in cells and meshes of their own, and each method has one cutoff for them and the slab. Atoms count as bonded within 1.22 times the sum of their covalent radii plus 0.1 Å, and hollows of different stacking aren't told apart. Wavenumbers are with the slab held still, so by the reduced mass the stretch of a bond to one of its atoms is too low, by up to about half where that atom is much the lighter.", "search": "The learned potential PET-MAD relaxed 112 starts, which were made by docking it at random sites. It then tried 96 changes to the lowest. Another learned potential relaxed 144 more starts. DFT relaxed 5 of the proposed structures.", "known_errors": ["Against 9 binding energies of H, O and small molecules on Ru, Rh and Ir, derived from measurements, the mean absolute error was 0.33 eV (29% of the mean size) in rev-vdW-DF2, 0.49 (43%) in r²SCAN+rVV10, 0.33 (29%) in optB88-vdW and 0.29 (25%) in RPBE. In rev-vdW-DF2, all of them were too strong. RPBE's error is mostly that of NH₃ and two alkanes, which it binds too weakly or not at all. In rev-vdW-DF2, 7 differences between them of over 0.2 eV (0.61 on average) were 25% off, and 100% had the right sign. So rev-vdW-DF2 missed our pass mark (0.2 eV and 25%, with differences under 50% off and 85% right in sign). Trends between faces are barely tested. No measured case had a halogen, a precursor or a large ligand, or was on Mo or a compound.", "In all 26 whole reactions that were checked against tabulated enthalpies (of metal halides, carbonyls and RuO₄), all four methods put the way from the gaseous precursor to the film too far uphill, by a mean 1.6 to 1.9 eV a molecule (47% to 57% of the mean size). Their spread doesn't show this error, and how it's shared among the steps is unknown.", "A random 75 early fragments were searched again, about three times as hard and from another seed. In rev-vdW-DF2 that found a state over 0.1 eV lower (3% of a mean formation energy) in 6 of them, by at most 0.8 eV. The larger ones among them had had about 50 to 65 starts on PET-MAD, where later ones have 112."], "first_starts_that_became_something_else_on_PET-MAD": {"WOBr2* + 2 Br*": 32, "WOBr* + 3 Br*": 30, "WOBr3* + Br*": 26, "WBr2* + 2 Br* + O*": 6, "others": 1}, "outcome": "No minimum was found in which it stays whole. In rev-vdW-DF2 the lowest of its starts relaxed to WOBr2* + 2 Br*.", "run_times": ["a search for a fragment's poses with the learned potential PET-MAD (70 atoms): 943 s on 16 vCPUs (Intel Xeon).", "relaxations with a learned potential, and not DFT (70 atoms): 18 s on one shared H100.", "rev-vdW-DF2 relaxation of a slab, 6 runs (64 to 70 atoms): 78 to 547 s each on 16 vCPUs (AMD EPYC, Intel Xeon).", "rev-vdW-DF2 single point on a slab, with a search for lower electronic states, 2 runs (64 atoms): 122 to 322 s each on 16 vCPUs (AMD EPYC, Intel Xeon).", "r²SCAN+rVV10 single point on a slab, with a search for lower electronic states (64 atoms): 151 s on 16 vCPUs (AMD EPYC).", "optB88-vdW single point on a slab, with a search for lower electronic states (64 atoms): 45 s on 16 vCPUs (AMD EPYC).", "RPBE single point on a slab, with a search for lower electronic states (64 atoms): 29 s on 16 vCPUs (AMD EPYC)."]}